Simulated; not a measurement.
{"formula": "ReF7", "space_group": "P-1", "property": "relaxed structure and formation energy", "method": {"name": "r²SCAN+rVV10", "program": "dft", "known_error": "On crystals of molecules or chains in our tests, it missed measured formation enthalpies by 0.07 eV per atom and volumes by 3% on average; but in 131 F-rich crystals, r²SCAN+rVV10, mostly without a U, made every volume smaller than the measured one, by 6% on average. Its competing phases and elements may have used any of our builds. Put on one zero, their energies agreed within 0.13 meV per atom in nine of ten, but about one magnetic run in fifty ended in another state."}, "notes": ["The values with spin–orbit coupling rest on a further run, with no atom moved. All the others leave it out.", "The hull is built from a list of measured and predicted phases of these elements, in the same method. Most of those were relaxed by a learned potential and then loosely by DFT, which in a few left the potential's cell as it was.", "In our tests the cohesive energies of 22 transition metals missed by 0.4 eV per atom on average, and a compound carries its elements' errors in proportion.", "The cohesive energy is relative to free atoms, and not to free molecules.", "A label such as F1 counts that element's sites, in the structure's order.", "The formation energy is relative to hcp Re and F₂ molecules.", "Our list of phases has no other structure of this formula, so none was compared.", "In a crystal of molecules, the gap in r²SCAN+rVV10 was typically 35 to 45% narrower than by G₀W₀ in our tests."], "caution": "Some of these results are doubtful; see the notes after them.", "structure": {"cell": {"a": 4.842, "b": 5.15, "c": 8.811, "alpha": 85.36, "beta": 98.5, "gamma": 111.75}, "sites": [["Re", "2i", 0.1367, 0.3498, 0.2457], ["F", "2i", 0.0286, 0.7467, 0.5709], ["F", "2i", 0.1195, 0.4518, 0.765], ["F", "2i", 0.2167, 0.9287, 0.8208], ["F", "2i", 0.2677, 0.6315, 0.099], ["F", "2i", 0.3372, 0.1353, 0.3508], ["F", "2i", 0.2481, 0.1931, 0.0947], ["F", "2i", 0.4222, 0.6242, 0.3633]], "relaxed_in": "r²SCAN+rVV10", "before_relaxation": {"source": "a calculated one from the Materials Project", "space_group": "P-1", "cell": {"a": 5.058, "b": 5.096, "c": 9.149, "alpha": 91.07, "beta": 93.16, "gamma": 114.33}, "sites": [["Re", "2i", 0.1392, 0.3696, 0.2524], ["F", "2i", 0.0563, 0.7709, 0.5782], ["F", "2i", 0.1131, 0.4473, 0.7229], ["F", "2i", 0.1744, 0.9194, 0.8469], ["F", "2i", 0.2166, 0.6505, 0.1115], ["F", "2i", 0.303, 0.1349, 0.3381], ["F", "2i", 0.3465, 0.283, 0.1098], ["F", "2i", 0.429, 0.6595, 0.364]]}}, "values": {"formation_energy_eV_per_atom": -2.267, "energy_above_hull_meV_per_atom": 0, "cohesive_energy_eV_per_atom": 4.04, "band_gap_eV": 2.94, "gap_is_direct": false, "least_direct_gap_eV": 2.96, "density_g_per_cm3": 5.26, "volume_Å3_per_atom": 12.61, "magnetic_order": "none", "formation_energy_with_spin_orbit_eV_per_atom": -2.258, "band_gap_with_spin_orbit_eV": 2.88, "least_direct_gap_with_spin_orbit_eV": 2.9, "dimensions_of_bonding": 0, "is_polar": false, "nearest_neighbours_Å": {"Re–F": 1.83}, "neighbours": {"Re": "7 F at 1.83 to 1.87 Å", "F1, F2, F3, F4, F5, F6 and F7": "1 Re at 1.83 to 1.87 Å"}, "lowest_mixture_of_other_formulas": [{"formula": "ReF6", "space_group": "Pnma", "share_of_atoms": 0.875, "formation_energy_eV_per_atom": -2.356, "structure_is_from": "the Materials Project"}, {"formula": "F2", "space_group": "Cmce", "share_of_atoms": 0.125, "formation_energy_eV_per_atom": -0.092, "structure_is_from": "the Materials Project"}], "energy_above_that_mixture_meV_per_atom": -194}, "measured": ["Measured on ReF7 (cubic, Im-3m): density 4.32 g/cm³ (298 K).", "Measured on ReF7 (phase not stated): density 4.32 g/cm³."], "notes_on_the_results": {"notes": ["DFT reaches this structure both by itself and after a learned potential has taken the relaxation's first steps. No distortion of lower symmetry was looked for, except any that an order of spins or orbitals brings, so the crystal may be unstable against one.", "The crystal's relaxation moved far from the starting structure.", "The strongest bonds, judged by their lengths, form separate ReF₇ groups, and the shortest contact between those is F–F at 2.72 Å.", "No moments survive from a start with parallel spins.", "The band gap is indirect, from the zone-boundary point k = (0, 0, 0.5) to a point near k = (0.3, −0.06, 0.28). The least direct gap lies at a point near k = (0.31, −0.07, 0.36). Here k is in the reciprocal axes of the conventional cell."]}, "run_times": {"relaxation_and_ground_state": ["r²SCAN+rVV10 single point, 2 runs (16 atoms, 48 k-points, spin-polarised): 7 to 11 s each on 16 vCPUs (Intel Xeon).", "r²SCAN+rVV10 single point (16 atoms, 32 k-points): 11 s on 4 vCPUs (Intel Xeon).", "r²SCAN+rVV10 relaxation, 5 runs (16 atoms): from 4 s (32 k-points, 6 steps) to 27 s (196 k-points, 2 steps) on 16 vCPUs, summing to 57 s.", "r²SCAN+rVV10 single point with band energies, 3 runs (16 atoms, 48 k-points): from 7 s (bands at 39 k-points) to 38 s (bands at 177 k-points) on 16 vCPUs (Intel Xeon), summing to 52 s.", "r²SCAN+rVV10+SOC single point with band energies (16 atoms, 32 k-points, bands at 16 k-points): 12 s on 16 vCPUs (Intel Xeon).", "Together these used 38 vCPU-minutes."]}}